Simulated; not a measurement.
{"formula": "Pt2Al3", "space_group": "P-3m1", "property": "surface energy and work function", "of": {"face": "(1 0 -1 0)", "termination": "half a plane of Al, with PtAl at 1.21 Å beneath it as cut"}, "method": {"name": "r²SCAN on a slab", "program": "dft", "known_error": "In our r²SCAN tests, work functions were 0.2 eV too low on average and up to 0.7 (37 faces of 16 crystals), and five elements' mean surface energies within 21% of measurement; compounds' are untested."}, "notes": ["The surface stress is rough: in our test on one face of a metal, it went from 0.8 to 1.9 N/m with the mesh and the thickness.", "The cut leaves half of one plane on each side, and a face that ends in a whole plane can have very different values.", "The cut breaks 22.9 Pt–Al (2.58 to 2.62 Å), 18.3 Al–Al (2.87 to 3.04 Å) and 4.6 Pt–Pt (2.98 Å) bonds per nm², for the two new faces together.", "The slab is bare and stoichiometric. A learned potential (PET-OMat) chose its cut and starting positions, from which r²SCAN relaxed it. A reconstruction may have been missed, and no other thickness was tried.", "The values leave out spin–orbit coupling."], "caution": "The crystal's structure or ground state is in some doubt; see the notes after the results.", "values": {"surface_energy_J_per_m2": 1.62, "work_function_eV": 4.22, "tensile_surface_stress_averaged_over_directions_N_per_m": 0.7, "outer_atoms_move_out_from_slab_middle_A": {"Al": -0.07}}, "structure": {"cell": {"a": 4.208, "c": 5.196}, "sites": [["Pt", "2d", "1/3", "2/3", 0.1661], ["Al", "1a", 0, 0, 0], ["Al", "2d", "1/3", "2/3", 0.647]], "relaxed_in": "r²SCAN", "starting_structure": "a calculated one from the Materials Project", "slab": {"atoms": 40, "thickness_A": 14.6, "surface_cell": {"a": 4.21, "b": 10.39, "gamma": 90.0}}}, "ground_state": {"method": "r²SCAN", "program": "dft", "energy_above_hull_meV_per_atom": 0, "magnetic_order": "none"}, "notes_on_the_results": {"notes": ["Another cut of this face gives 1.62 J/m², as the mean of its two sides.", "The remaining notes are on the crystal's structure and ground state.", "Learned potentials relaxed some other structures of this formula and put them higher, and DFT didn't calculate them, so one may still be lower."]}, "run_times": {"this_property": ["The learned potential PET-OMat, first guess at the structure, which DFT may not use (5 atoms): 8 s on 4 vCPUs (Intel Xeon).", "The learned potential PET-OMat, screening and relaxations of candidate slabs, 3 runs (at most 112 atoms): from 29 s (1 face) to 3.0 min (13 faces) on 16 vCPUs (AMD EPYC), summing to 4.1 min.", "r²SCAN relaxation in a fixed cell, 4 runs (cell with vacuum): from 26 s (15 atoms, 81 k-points, 4 steps) to 2.6 min (40 atoms, 36 k-points, 4 steps) on 16 vCPUs (Intel Xeon), summing to 6.6 min.", "r²SCAN single point, 4 runs: from 33 s (25 atoms, 169 k-points, cell with vacuum) to 62 s (40 atoms, 78 k-points, cell with vacuum) on 16 vCPUs, summing to 3.2 min.", "r²SCAN single point, 4 runs: from 27 s (5 atoms, 13×13×13 k-mesh) to 87 s (5 atoms, 2,574 k-points) on 4 vCPUs, summing to 3.7 min.", "Together these used 4.0 vCPU-hours.", "These runs were for 4 cuts of its faces together."]}}